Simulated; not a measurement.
{"formula": "BiGaTe", "space_group": "Cm", "property": "infrared spectrum", "method": {"name": "r²SCAN+rVV10, from the harmonic vibrations at Γ and the Born charges, with the response to a field in r²SCAN", "program": "dft", "known_error": "In our tests of r²SCAN on 200 measured infrared and Raman lines of 41 crystals, half of the frequencies were within 1.6% and nine in ten within 7%, soft ones worst, but no intensity was compared with a measurement."}, "notes": ["By symmetry, the optical modes are 10A′ + 5A″, seen in both Raman and infrared spectra.", "Only a few kinds of bond are examined in naming a mode's motion, so it may also stretch others.", "The lines are at their harmonic, transverse frequencies. Stability away from Γ wasn't calculated. Intensities are areas, averaged over directions and for a mole of the formula as it's written. A relative one has the largest as 100. Brackets give the direction of the field that is absorbed. Only the main shares of the kinetic energy are given.", "r²SCAN can greatly overstate the polar distortion of a salt of Pb or Bi, and the frequencies and the static permittivity may then be well off.", "The remaining notes are on the crystal's structure and ground state.", "The ground state's two gaps alone don't show whether spin–orbit coupling has inverted the bands.", "Without spin–orbit coupling, the gap in r²SCAN+rVV10 of a compound of Pb, Bi or Po can be far wider than the real one, as it is in PbTe and Bi₂Te₃.", "With spin–orbit coupling a gap in r²SCAN+rVV10 is usually too narrow, unless the bands are inverted, so it needn't be nearer the real one than the gap without."], "caution": "Some of these results are doubtful; see the notes after them.", "structure": {"cell": {"a": 16.307, "b": 4.151, "c": 6.856, "beta": 115.49}, "sites": [["Bi", "2a", 0, 0, 0], ["Bi", "2a", 0.4931, 0, 0.678], ["Ga", "2a", 0.1836, 0, 0.2512], ["Ga", "2a", 0.674, 0, 0.7872], ["Te", "2a", 0.2502, 0, 0.6809], ["Te", "2a", 0.7798, 0, 0.2101]], "relaxed_in": "r²SCAN+rVV10", "starting_structure": "a calculated one from the Alexandria database"}, "values": {"infrared_active_lines": 15, "strongest_line_cm-1": 175, "its_intensity_km_per_mol": 93.3, "total_intensity_km_per_mol": 275, "highest_polar_longitudinal_frequency_cm-1": 235, "lines": [{"frequency_cm-1": 32, "symmetry": "A′ (⊥ b)", "relative_intensity": 0, "raman_active": true, "kinetic_energy": "Bi 50%, Te 31%, Ga 19%"}, {"frequency_cm-1": 42, "symmetry": "A″ (∥ b)", "relative_intensity": 0, "raman_active": true, "kinetic_energy": "Bi 48%, Te 33%, Ga 18%"}, {"frequency_cm-1": 59, "symmetry": "A″ (∥ b)", "relative_intensity": 0, "raman_active": true, "kinetic_energy": "Te 61%, Ga 39%"}, {"frequency_cm-1": 63, "symmetry": "A′ (⊥ b)", "relative_intensity": 2, "raman_active": true, "kinetic_energy": "Bi 60%, Te 22%, Ga 18%"}, {"frequency_cm-1": 77, "symmetry": "A′ (⊥ b)", "relative_intensity": 1, "raman_active": true, "kinetic_energy": "Te 75%, Ga 18%"}, {"frequency_cm-1": 103, "symmetry": "A′ (⊥ b)", "relative_intensity": 10, "raman_active": true, "kinetic_energy": "Te 54%, Bi 42%"}, {"frequency_cm-1": 115, "symmetry": "A″ (∥ b)", "relative_intensity": 0, "raman_active": true, "kinetic_energy": "Bi 100%"}, {"frequency_cm-1": 123, "symmetry": "A′ (⊥ b)", "relative_intensity": 4, "raman_active": true, "kinetic_energy": "Te 68%, Bi 24%"}, {"frequency_cm-1": 134, "symmetry": "A′ (⊥ b)", "relative_intensity": 0, "raman_active": true, "kinetic_energy": "Bi 98%"}, {"frequency_cm-1": 166, "symmetry": "A″ (∥ b)", "relative_intensity": 51, "raman_active": true, "kinetic_energy": "Ga 64%, Te 36%", "motion": "stretches Ga–Te"}, {"frequency_cm-1": 173, "symmetry": "A″ (∥ b)", "relative_intensity": 77, "raman_active": true, "kinetic_energy": "Ga 62%, Te 38%", "motion": "stretches Ga–Te"}, {"frequency_cm-1": 175, "symmetry": "A′ (⊥ b)", "relative_intensity": 100, "raman_active": true, "kinetic_energy": "Ga 66%, Te 33%", "motion": "stretches Ga–Te"}, {"frequency_cm-1": 193, "symmetry": "A′ (⊥ b)", "relative_intensity": 2, "raman_active": true, "kinetic_energy": "Ga 77%, Te 23%", "motion": "stretches Ga–Te"}, {"frequency_cm-1": 215, "symmetry": "A′ (⊥ b)", "relative_intensity": 27, "raman_active": true, "kinetic_energy": "Ga 75%, Te 17%", "motion": "stretches Ga–Bi and Ga–Te"}, {"frequency_cm-1": 233, "symmetry": "A′ (⊥ b)", "relative_intensity": 20, "raman_active": true, "kinetic_energy": "Ga 81%", "motion": "stretches Ga–Bi and Ga–Te"}]}, "ground_state": {"method": "r²SCAN+rVV10", "program": "dft", "energy_above_hull_meV_per_atom": 52, "magnetic_order": "none"}, "notes_on_the_results": {"notes": ["The Born charges, as means over directions and each element's atoms, are 0.04 for Bi, 1.90 for Ga and −1.94 for Te. A line's dipole needn't follow from the mean Born charges, since their principal values run from −0.39 to 0.81 for Bi, from 0.75 to 2.70 for Ga and from −2.55 to −1.29 for Te.", "Spin–orbit coupling may invert the bands, and these values, which leave it out, could then be far off."]}, "run_times": {"this_property": ["r²SCAN+rVV10 finite-difference Γ-point phonons with their ground state (6 atoms, 135 k-points): 51 s on 16 vCPUs (AMD EPYC).", "r²SCAN DFPT permittivity and Born charges with their ground state (6 atoms, 135 k-points, 525-point k-mesh for the density and further k-points of its own for the field's response): 2.4 min on 16 vCPUs (Intel Xeon).", "Together these used 51 vCPU-minutes."]}}